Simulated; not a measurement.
{"material": "amorphous Si₅₉Al₂₅La₁₆ oxynitride with 27% N", "nominal_atomic_percent": {"Al": 9.68, "La": 6.2, "N": 16.54, "O": 44.72, "Si": 22.85}, "how_its_cells_were_made": "The learned potential PET-MAD-S 1.6 cooled 6 melts of about 100 atoms (starting temperature 3700 to 4300 K) at 82 to 94 K/ps, with its pressure corrected to DFT's, to 45% of their starting temperature, and then to 300 K in a few ps. VASP, in r²SCAN+rVV10 without spin, then relaxed each glass's atoms and volume at 0 K. Springs kept the hot anions from pairing. So fast a quench leaves more disorder than a real glass has, and the composition may really crystallise or unmix.", "cell": "Number 1 of 6. One cell's values scatter about the glass's.", "atoms_in_the_cell": {"Al": 10, "La": 6, "N": 16, "O": 44, "Si": 22}, "structure": {"method": "A learned potential's quench, last relaxed in r²SCAN+rVV10 by our DFT code.", "cubic_cell_side_angstrom": 10.876, "positions_angstrom": {"Al": [[6.24, 1.29, 10.32], [0.6, 10.79, 9.61], [4.55, 7.31, 4.88], [7.29, 9.34, 0.43], [8.99, 9.2, 5.46], [0.07, 5.19, 5.59], [4.44, 10.32, 5.78], [9.32, 6.93, 0.46], [6.41, 1.57, 4.87], [5.42, 2.21, 7.15]], "La": [[10.16, 10.2, 2.68], [1.44, 8.78, 6.15], [6.77, 9.62, 7.73], [3.32, 5.41, 1.23], [3.3, 10.07, 0.37], [8.84, 3.43, 3.35]], "N": [[7.63, 0.14, 10.7], [3.48, 8.03, 1.85], [5.79, 7.57, 3.53], [5.8, 9.62, 1.54], [4.01, 0.71, 2.41], [5.76, 0.6, 6.33], [3.36, 5.42, 7.81], [3.85, 3.5, 2.56], [5.43, 8.63, 5.97], [4.55, 5.57, 5.26], [10.26, 0.92, 4.85], [5.72, 5.61, 9.52], [1.73, 10.04, 2.68], [1.74, 1.95, 3.7], [1.99, 0.96, 9.15], [1.63, 4.85, 2.86]], "O": [[8.68, 8.49, 1.1], [0.07, 9.6, 8.33], [8.06, 5.88, 10.76], [6.84, 1.85, 8.68], [6.87, 4.36, 3.68], [1.66, 6.0, 5.89], [7.84, 9.44, 4.16], [7.76, 6.64, 8.25], [3.0, 10.75, 4.86], [6.6, 1.17, 3.17], [2.73, 3.75, 5.25], [9.15, 1.47, 1.84], [2.11, 5.79, 10.25], [10.24, 7.42, 9.91], [8.19, 7.92, 6.27], [5.33, 10.11, 4.05], [2.93, 8.03, 4.45], [5.52, 6.96, 0.87], [9.77, 5.82, 6.7], [0.04, 3.44, 5.34], [5.58, 3.05, 5.41], [9.0, 2.37, 10.16], [6.38, 8.48, 9.9], [3.02, 1.89, 0.41], [4.66, 0.7, 9.76], [10.37, 0.22, 0.02], [8.09, 4.17, 8.64], [3.93, 3.52, 9.72], [3.18, 10.26, 7.22], [1.43, 1.38, 6.48], [3.91, 7.56, 9.55], [8.62, 10.56, 6.55], [8.02, 2.12, 5.3], [10.22, 5.88, 1.51], [10.21, 5.64, 4.05], [3.73, 1.97, 7.78], [7.19, 5.41, 5.96], [0.92, 7.5, 2.76], [1.31, 9.24, 10.39], [1.57, 7.53, 8.33], [5.58, 3.85, 7.66], [9.28, 1.97, 7.53], [5.64, 2.23, 0.8], [10.55, 8.96, 4.84]], "Si": [[7.46, 5.48, 9.35], [5.16, 8.06, 2.05], [4.63, 4.58, 8.66], [0.7, 1.95, 5.11], [2.59, 0.46, 3.42], [2.69, 6.5, 8.96], [3.41, 1.91, 9.65], [5.56, 0.05, 2.66], [0.48, 8.32, 9.31], [3.09, 5.14, 6.06], [9.0, 1.06, 0.27], [2.27, 8.41, 2.95], [5.42, 7.17, 10.13], [4.2, 2.23, 1.57], [2.53, 0.86, 7.53], [6.02, 4.64, 5.05], [2.49, 3.56, 3.58], [9.12, 1.19, 6.07], [8.33, 2.59, 8.7], [8.26, 6.35, 6.72], [6.36, 8.85, 4.47], [0.33, 5.93, 2.78]]}}, "density": {"method": "The volume that VASP's r²SCAN+rVV10 gave after the learned potential's quench.", "known_error": "It was 4% from the measured density (root mean square) in 45 oxide glasses and dense films.", "g_per_cm3": 3.42}, "thermal_conductivity": {"method": "Calculated by the harmonic theory of Allen and Feldman, in r²SCAN+rVV10 without spin, by our plane-wave PAW DFT code. That relaxed the cell's atoms again at its volume, to 0.003 eV/Å, and found its force constants by perturbation theory, at 500 eV and Γ. They were interpolated to 4×4×4 wavevectors, with the long-ranged forces of the Born charges. A mode's diffusivity sums its couplings to the others by the heat flux, and we gave that sum's delta function a Gaussian's standard deviation of 1.5 meV, which is four spacings of the lower half of the modes. The modes have Bose–Einstein statistics, and the structure is frozen at every temperature. Anharmonicity, the long free paths of sound waves, any electrons' heat and a film's interfaces are left out.", "known_error": "It usually reads low, and it failed its check on films. For about 55 bulk oxide glasses at room temperature, it gave a median 0.8 of the measured value, and 0.65 to 1.1 for eight in ten. About a quarter of those were measured as diffusivities, which we multiplied by our own heat capacities. For 19 oxide and nitride films the median was 0.8 too, but that range was 0.5 to 1.6, and it predicted the changes between one laboratory's films no better than assuming none. In–Zn and In–Ga–Zn oxides read 0.45 to 0.75, and no oxide of Hf or Zr could be checked. Other temperatures are nearly unchecked, and the cold values can be much lower still, as Si₃N₄'s was at 100 K.", "at_300_k_w_per_m_k": 0.855, "along_x_y_and_z_at_300_k_w_per_m_k": [0.856, 0.919, 0.792], "by_temperature_w_per_m_k": {"100 K": 0.369, "150 K": 0.548, "200 K": 0.682, "250 K": 0.781, "300 K": 0.855, "400 K": 0.956, "500 K": 1.02, "600 K": 1.06}}, "dielectric_response": {"method": "Perturbation theory in r²SCAN+rVV10 by our DFT code, on a shifted 2×2×2 mesh, with the ions' part from the harmonic modes at Γ. One soft mode can dominate that part in a cell.", "known_error": "These weren't themselves checked against measurements. In 356 oxide cells both constants were a median 2% above those of a method in VASP, whose static constant erred by about 25% against measured oxides. That one was 1.6 to 1.8 times too high for five of nine films with much La or Zr, and only 0.4 to 0.6 of the four highest measured constants, those of Nb₂O₅, SrTa₂O₆, LaLuO₃ and a bismuth borate.", "electronic_dielectric_constant": 3.1, "static_dielectric_constant": 10.1, "mean_born_charges_e": {"Al": 2.66, "La": 3.91, "N": -2.25, "O": -1.91, "Si": 3.18}}, "run_times": ["r²SCAN+rVV10 relaxation, perturbation theory with a field and Allen–Feldman sums in our DFT code (98 atoms): 290 s on 16 vCPUs (AMD EPYC)."]}